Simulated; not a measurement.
{"formula": "AgAlSe2", "space_group": "I-42d", "property": "a calculation that gave no result", "of": "the paramagnet's gap, local moments and mass enhancement, from its d electrons' repulsion", "method": {"name": "DFT+DMFT, starting from the crystal as relaxed in r²SCAN", "program": "Quantum ESPRESSO 7.5", "settings": {"double_counting": "fixed", "bands": "pbesol", "kelvin": 600, "anion_u": true}, "in_general": "Dynamical mean-field theory solves open d shells' density–density repulsion by quantum Monte Carlo, without magnetic order, spin–orbit coupling or correlations between atoms. It starts from DFT, with a fixed U lowering anions' p levels. U is from linear response (±0.5 eV), and J 70% of the atom's. Gaps are mostly within 1 eV of measurement (Fe₂O₃'s is nearly doubled), γ within about threefold. Some Mott insulators stay metallic. This calculation starts from PBEsol's bands. In our tests its gaps on r²SCAN's and PBEsol's bands differed by up to about 0.8 eV, either way. On r²SCAN's its γ was lower in 9 of 10 metals, typically by 15%, and so further below measurement in 8. On r²SCAN's bands over a third of the high-spin oxides of Mn, Fe and Co didn't settle, and so got no values. On PBEsol's, the fluoride MnF₂'s gap is 2 to 4 eV too narrow. Quantum ESPRESSO gives the bands and U. TRIQS gives the orbitals and lattice sums, and w2dynamics the Monte Carlo, which TRIQS repeats. Our own scripts run the loop, fit the self-energy, and derive gaps, masses and γ."}, "notes": ["Its times may leave out other runs that it had begun."], "structure": {"cell": {"a": 6, "c": 10.939}, "sites": [["Ag", "4a", 0, 0, 0], ["Al", "4b", 0, 0, 0.5], ["Se", "8d", 0.2876, 0.25, 0.125]], "relaxed_in": "r²SCAN", "starting_structure": "a measured one from the Crystallography Open Database"}, "notes_on_the_results": {"notes": ["In PBEsol without spin, the d shell of Ag has under 0.25 states in the nearest 1.5 eV of the filled bands or of the empty ones. That is this method's cut-off, so it finds no open shell to correlate."]}, "run_times": {"this_calculation": ["Quantum ESPRESSO, PBEsol ground state with its orbital projections (8 atoms): 13 s on 16 vCPUs (Intel Xeon)."]}}